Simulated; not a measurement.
{"formula": "ZrGe", "space_group": "Pnma", "property": "Bader charges", "method": {"name": "r²SCAN, with Bader's analysis of the density", "program": "our DFT code", "known_error": "In our tests on over 100 crystals, our DFT code's and VASP's mean charges of an element differed by 0.01 e in the median, and by about 0.3 e at most, in perchlorates, where our DFT code's match a calculation with all the electrons."}, "notes": ["A Bader charge is not an oxidation state: in a salt it's usually smaller, and in an alloy it also counts how the atoms share the space.", "Our own script averages the atoms' charges, and gives any maximum of the density on a bond between two like atoms of a non-metal or metalloid to those atoms.", "Electrons between the atoms, as in an electride, count as an atom's unless the density has a maximum there."], "values": {"mean_charges_e": {"Zr": 1.36, "Ge": -1.36}, "mean_basin_volumes_Å3": {"Zr": 15.6, "Ge": 22.0}}, "structure": {"cell": {"a": 7.102, "b": 3.916, "c": 5.408}, "sites": [["Zr", "4c", 0.1773, 0.25, 0.1314], ["Ge", "4c", 0.0476, 0.25, 0.6532]], "relaxed_in": "r²SCAN", "starting_structure": "a calculated one from the Materials Project"}, "ground_state": {"method": "r²SCAN", "program": "our DFT code", "energy_above_hull_meV_per_atom": 0, "magnetic_order": "none"}, "run_times": {"this_property": ["Our DFT code, r²SCAN single point with Bader charges (8 atoms, 600 k-points): 18 s on 4 vCPUs (AMD EPYC)."]}}